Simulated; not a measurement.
{"material": "amorphous Ti₀.₈Ta₀.₂O₂.₁ on 4H-SiC", "family": "amorphous insulators on GaN and silicon carbide", "design": {"channel": "4H-SiC", "host": "Ti", "guest": "Ta", "share": 0.2, "nitrogen": 0}, "what": "band alignment of amorphous Ti₀.₈Ta₀.₂O₂.₁ on 4H-SiC(0001)", "method": "The line-up is the mean of 10 stacks in r²SCAN, and the insulator's edges are the median of 6 vibrating cells in dielectric-dependent PBE0. All were quenched with the learned potential PET-MAD. The channel's edges are HSE06's, with spin–orbit coupling. The code is our DFT code, but for the channel's lattice and spin–orbit shift and the permittivity, which are VASP's. The interfaces are abrupt, with no interlayer. A stack has a gap if r²SCAN gives it over 0.3 eV at its one k-point. The others are averaged in, and the barriers are unsound if they are the majority. VASP is version 6.6.1, in our patched build r9 for the channel, and our patched build r10 for the permittivity. Stacks and cells of the glass are tested by their structures, with limits of our own, and those that fail are left out of the means. A stack fails if no chain of bonds leads through its insulator, if it holds a molecule of N₂, or if it partly crystallised. A cell of the glass fails for either of the last two reasons, and also counts as partly crystallised if neighbouring cations' bond-order vectors q₆ overlap by over 0.5 on average. One with a bond between two anions is also run in r²SCAN on 2×2×2 k-points, and fails unless it has a gap of at least 0.5 eV there. Any that fail several tests are counted under only one. The method's own check against measurements was made without these tests. In 5 of the 6 cells of the glass that count, the conduction edge passes over a different number of empty levels in the snapshot than at rest, so its shift with the vibrations is partly a change of level. PET-MAD gives forces in two ways, as the gradient of its energy and by a quicker direct prediction, which needn't agree with it. The glass alone was quenched with the gradient. The stacks, and the glasses in the method's own check against measurements, were quenched with the direct forces. On average, the middles of the stacks' films are 94% as dense as the glass. The optical permittivity is from r²SCAN in VASP.", "check_against_measurements": {"summary": "Barriers for holes were compared with 18 photoemission values from three groups, mostly of simple oxides on GaN. A change of insulator within one group's values was 0.63 eV off, against 1.03 eV for predicting no change, but among the metal oxides alone it was hardly better than predicting no change. Barriers for electrons failed the same check (1.6 eV off, no better than no change), and oxynitrides, the interface's own dipole and the other properties are unchecked.", "properties": {"barrier for holes": {"bar": "missed, with an error in a change of 0.63 eV, where 0.5 was allowed and predicting no change gives 1.03", "least_change_taken_as_resolved": "0.65 eV"}}, "failed": {"barrier for electrons": "an error in a change of 1.63 eV, against a bar of 0.50 and 1.60 for predicting no change"}}, "known_limit": "Against 12 measured cases on GaN and SiC, ten of this method's conduction edges were within about 0.8 eV, as often high as low. MgO's was about 3 eV too low, and that of an oxide of Al and Ti 1.5 eV too high. So a change in the barrier for electrons between insulators was no better than predicting none.", "caveats": ["By our own rule, a cell is partly crystallised if its cations' strongest Bragg peak is over half a perfect crystal's. Glassy ones have 0.15 to 0.4 of it, and some lie between.", "The hybrid's gaps of these glasses can miss those of real films by about 2 eV either way. Silica's is 9.9 eV against a measured 8.9 (Afanas'ev and Stesmans, 2000), and MgO's barriers on GaN are 2.3 eV for holes and 0.1 for electrons, against a measured 1.2 and 2.8 (Supardan and colleagues, 2019)."], "percent_of_stacks_with_a_gap": 100.0, "channel_gap_ev": 3.137, "values": {"electron_barrier_ev": -0.105, "hole_barrier_ev": 2.081, "insulator_gap_ev": 5.113, "density_g_cm3": 3.971, "optical_permittivity": 4.258}, "standard_errors_of_sampling": {"electron_barrier_ev": 0.064, "hole_barrier_ev": 0.058, "insulator_gap_ev": 0.08, "density_g_cm3": 0.062, "optical_permittivity": 0.055}, "tests_of_the_structures": {"stacks": {"calculated": 10, "passed": 10}, "cells_of_the_glass": {"calculated": 6, "passed": 6}}, "definitions": "The barrier for holes is the channel's valence edge less the insulator's, and that for electrons is the insulator's conduction edge less the channel's. By our own rule, the glass's valence edge passes over one filled level for every 20 anions, which in oxides usually puts it 0.2 to 0.7 eV under the highest, and with nitrogen can put it further. Its conduction edge passes over up to as many empty levels that are spread over fewer than ten atoms.", "run_times": ["r²SCAN and HSE06 on the channel's crystal in our DFT code (8 atoms): 8 s on 16 vCPUs (Intel Xeon).", "melt and quench of the insulator on the channel with PET-MAD, 10 runs (273 atoms): 1,350 to 2,821 s each on 16 vCPUs (AMD EPYC).", "r²SCAN relaxation of the stack in our DFT code, 10 runs (369 atoms): 240 to 764 s each on 16 vCPUs (Intel Xeon).", "melt, quench and vibrations of the glass with PET-MAD, on its energy's gradient, 6 runs (93 atoms): 1,934 to 2,154 s each on 4 vCPUs (Intel Xeon).", "r²SCAN relaxation of the glass in our DFT code, 6 runs (93 atoms): 143 to 444 s each on 16 vCPUs (AMD EPYC, Intel Xeon).", "levels of the glass in our DFT code, once with HSE06 and twice with dielectric-dependent PBE0, 6 runs (93 atoms): 207 to 388 s each on 16 vCPUs (AMD EPYC, Intel Xeon)."]}